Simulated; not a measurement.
{"property": "migration barrier of a dopant or an impurity", "host": "TiO2", "host_structure": "anatase", "guest": "Zr", "defect": "interstitial Zr", "charge": 4, "unpaired_electrons": 0, "choice_of_charge": "A rough first look in r²SCAN tried the charges +4, +3 and +2, and set aside +3, for which it had no lowest form that held its carriers. This one was taken as the lowest of the rest over part of the gap. It needn't be the stable one at a given Fermi level.", "definition": "The highest point of the lowest path that was found on which the guest can travel without end in at least one direction, counted from the defect's lowest form (a form is a relaxed local minimum), at a fixed charge and spin. As for diffusion in equilibrium, the path needn't pass through that form, though a guest that starts there has to get out of it first. The guest may take a host atom's site while that atom stays beside it (within 3.3 Å for the lowest form, unless the path has a lower one, and about 4.7 Å on the way, or 0.3 Å more in the larger cell). It leaves out the energy to form the defect, and any trapping at others.", "method": "Plane-wave PAW DFT in our DFT code, on the host's r²SCAN lattice, with the supercell fixed and all atoms free. Forms were relaxed from many starts and joined by climbing-image elastic bands, in r²SCAN at 420 eV, in 96 sites with one mean-value k-point. The search then went on from its low forms and hops in 216 sites with one mean-value k-point. In all it took 149 relaxations and 117 bands in r²SCAN. r²SCAN's barrier is from single points on the deciding structures, at 520 eV with 2×2×2 k-points. HSE06's adds to each of those the change from r²SCAN to HSE06 in the 96-site cell, where both relaxed the forms and the bands. HSE06 had no search of its own. The barrier has no spin polarisation. Single points at 420 eV, with the searches' k-points, then tested the lowest form and the highest saddle against r²SCAN's triplet and, if that lay under 2.5 eV above, against a start with opposite spins. Warnings about magnetism can come from those. A charged cell has a uniform background, and no correction, which would nearly cancel in a barrier. There is no zero-point, thermal, spin–orbit or added dispersion term.", "known_errors": "Against measured barriers of interstitials, r²SCAN missed 13 in covalent semiconductors, mostly silicon, by 0.11 eV on average (at worst 0.75 too low); 5 of H, Li and He in TiO₂, SnO₂ and In₂O₃ by 0.42 eV on average (at worst 1.15 too low); and 10 loosely measured ones, most in nitrides, by 0.43 eV on average (at worst 1.15 too low). HSE06 did about as well. None was of a halogen or in HfO₂, ZrO₂ or Al₂O₃, and a measured barrier can include trapping or be along a harder direction. The search can miss a lower form or path. A second one, with other random starts and twice the effort, moved 3 of 97 barriers by over 0.1 eV. VASP, on the same structures, came within 0.02 eV of 18 r²SCAN barriers of closed-shell defects in hosts with a gap, on average, and 0.11 at worst.", "migration_barrier_eV": {"r2SCAN": 2.01, "HSE06": 2.12}, "r2SCAN_barrier_is_for_travel": "in all three dimensions", "directions": {"about": "These are r²SCAN's as relaxed, and those by extent count from form A. Directions and planes are in the conventional cell, and stand for their equivalents, which together may span more dimensions than one path does. All but the lowest had a lighter search, and so are upper bounds.", "r2SCAN_barriers_by_extent_of_travel_eV": {"in all three dimensions": 2.01}, "if_it_never_rests_on_a_host_site": {"r2SCAN_barrier_eV": 1.01, "from_a_form_whose_r2SCAN_energy_is_eV": 1.0, "which_is": "Zr between the sites. Nearest to the guest are 5 O at 2.01 to 2.03 Å."}}, "path": {"about": "Structures and energies here are r²SCAN's as relaxed, before the final single points, and energies count from form A. A letter stands for all of a form's copies by symmetry, and a hop may be taken either way. Up to five of the lowest forms are listed, with those on the path. Other atoms than those named may lie well off their sites.", "forms": {"A": {"r2SCAN_energy_eV": 0.0, "is": "Zr on a site of Ti, with a displaced Ti atom 3.0 Å from it. Nearest to the guest are 6 O at 1.96 to 2.20 Å."}, "B": {"r2SCAN_energy_eV": 0.16, "is": "Zr on a site of Ti, with a displaced Ti atom 3.0 Å from it. Nearest to the guest are 6 O at 1.96 to 2.15 Å."}, "C": {"r2SCAN_energy_eV": 1.0, "is": "Zr between the sites. Nearest to the guest are 5 O at 2.01 to 2.03 Å."}, "D": {"r2SCAN_energy_eV": 1.04, "is": "Zr between the sites. Nearest to the guest are 6 O at 2.02 to 2.18 Å."}, "E": {"r2SCAN_energy_eV": 1.57, "is": "Zr between the sites. Nearest to the guest are 7 O at 1.98 to 2.39 Å."}}, "hops": [{"hop": 1, "between": ["C", "C"], "largest_moves": "Zr by 2.2 Å", "r2SCAN_energies_along_it_eV": [1.0, 1.18, 2.01, 1.53, 1.04, 1.0], "is_the_highest": true}], "a_sequence_of_hops_that_repeats": [1], "at_the_highest_saddle": "Nearest to the guest are 6 O at 1.99 to 2.11 Å.", "r2SCAN_top_of_the_lowest_path_found_that_passes_through_A_as_relaxed_eV": 2.55}, "r2SCAN_as_relaxed_by_sites_in_the_supercell_eV": {"96": 2.0, "216": 2.01, "96, for the larger cell's form and saddle": 2.0}, "structures": {"about": "The cells are the host's r²SCAN ones. The atoms are those within 4.5 Å of the guest, in Å from it, as r²SCAN relaxed them. The saddle needn't lie beside the lowest form.", "space_group": "I4_1/amd (141)", "conventional_cell_ang": [[3.778, 0.0, 0.0], [0.0, 3.778, 0.0], [0.0, 0.0, 9.583]], "supercell_ang": [[0.0, 11.334, -9.583], [-11.334, 0.0, -9.583], [-11.334, 0.0, 9.583]], "lowest_form": ["Zr 0.00 0.00 0.00", "O 1.90 0.00 0.48", "O -0.28 0.00 1.99", "O -0.06 -1.98 -0.55", "O -0.06 1.98 -0.55", "O -2.11 0.00 -0.28", "O -0.19 0.00 -2.19", "Ti -2.09 0.00 -2.12", "Ti 1.89 0.00 2.46", "Ti -0.02 2.10 -2.50", "Ti -0.02 -2.10 -2.50", "Ti -2.07 0.00 2.57", "Ti 3.73 0.00 -0.05", "O 1.69 1.89 2.77", "O 1.69 -1.88 2.77", "Ti -0.16 -3.84 -0.03", "Ti -0.16 3.84 -0.03", "O 1.76 1.92 -2.85", "O 1.76 -1.92 -2.85", "O -2.07 -1.76 -2.76", "O -2.07 1.76 -2.76", "O -2.10 -1.90 2.78", "O -2.10 1.90 2.78", "Ti -4.13 0.00 -0.03", "O 3.62 0.00 -2.00", "O 3.67 -1.89 -0.45", "O 3.67 1.89 -0.45", "O 1.73 -3.80 0.37", "O 1.73 3.81 0.37", "O 3.69 0.00 2.06", "O -0.17 -3.78 1.92", "O -0.17 3.78 1.92", "O -3.86 0.00 1.81", "O -2.06 -3.73 0.35", "O -2.06 3.73 0.35", "O -0.22 -3.86 -2.09", "O -0.22 3.86 -2.09"], "highest_saddle": ["Zr 0.00 0.00 0.00", "O 0.00 -1.14 1.63", "O 0.00 1.14 -1.63", "O 1.75 0.91 0.75", "O -1.75 0.91 0.75", "O -1.75 -0.91 -0.75", "O 1.75 -0.91 -0.75", "Ti 2.19 -1.10 1.34", "Ti -2.19 -1.10 1.34", "Ti -2.19 1.10 -1.34", "Ti 2.19 1.10 -1.34", "O 0.00 2.79 1.56", "O 0.00 -2.79 -1.56", "O 2.06 2.85 -0.80", "O 2.06 -2.85 0.80", "O -2.06 2.85 -0.80", "O -2.06 -2.85 0.80", "Ti -1.91 2.89 1.22", "Ti 1.91 -2.89 -1.22", "Ti 1.91 2.89 1.22", "Ti -1.91 -2.89 -1.22", "Ti 0.00 -0.99 3.62", "Ti 0.00 0.99 -3.62", "O -1.94 -0.99 3.19", "O 1.94 -0.99 3.19", "O -1.94 0.99 -3.19", "O 1.94 0.99 -3.19", "O 0.00 0.92 3.95", "O 0.00 -0.92 -3.95", "O -3.91 -0.85 1.60", "O 3.91 -0.86 1.60", "O 3.91 0.85 -1.60", "O -3.91 0.86 -1.60"]}, "warnings_in_any_run_including_those_set_aside": {"cutoff_below_recommended": "The cutoff of 420 eV is below the recommended 500 eV.", "changed_orbitals": "An atom's p, d or f electrons moved to other orbitals or atoms between two SCF runs.", "lost_moment": "An atom or the cell lost its initial magnetic moment.", "changed_spin": "The magnetic moment of an atom or the cell changed by 0.3 Bohr magnetons between two SCF runs.", "neb_end_point": "The first end point is at least 0.807 eV higher than another geometry on the same side of the energy maximum, so the barrier from this end point is underestimated."}, "run_times": ["a first look at one charge, with several r²SCAN relaxations side by side, in our DFT code (97 atoms): 375 s on 16 vCPUs (AMD EPYC).", "a stretch of the search, which is many r²SCAN relaxations and elastic bands, in our DFT code, 3 runs (97 to 217 atoms): 3,209 to 6,351 s each on 16 vCPUs (AMD EPYC).", "r²SCAN single point, in our DFT code, 2 runs (97 atoms): 24 to 26 s each on 16 vCPUs (AMD EPYC, Intel Xeon).", "r²SCAN single point, at the higher cutoff and on the finer mesh, in our DFT code, 3 runs (217 atoms): 193 to 215 s each on 16 vCPUs (AMD EPYC).", "relaxations in r²SCAN and then in HSE06, in our DFT code, 2 runs (97 atoms): 101 to 109 s each on 16 vCPUs (AMD EPYC).", "elastic bands in r²SCAN and then in HSE06, with their ends' relaxations, in our DFT code (97 atoms): 506 s on 16 vCPUs (AMD EPYC).", "HSE06 single point, in our DFT code (97 atoms): 81 s on 16 vCPUs (AMD EPYC).", "r²SCAN single points that test a closed shell against spin-polarised states, in our DFT code, 3 runs (97 to 217 atoms): 43 to 262 s each on 16 vCPUs (AMD EPYC)."]}